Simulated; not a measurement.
{"formula": "FeSi4P4", "space_group": "P1", "property": "point defect", "of": {"defect": "Si vacancy", "site": ["Si", "1a", 0.8473, 0.9715, 0.6973]}, "method": {"name": "r²SCAN supercell at one k-point, searched from several starting structures in PBEsol, corrected for its size, and set against HSE06's band edges", "program": "VASP 6.6.1, with our DFT code for the band edges and the permittivity, and pydefect 0.10.1 for the correction"}, "notes": ["Two or more of the vacancy's holes can bond the anions around it in many ways, and the search began from few of those. In our tests on cations' vacancies a wider one lowered some states by over 1 eV, and changed the stable charges of 25 of 38, mostly by adding a positive one low in the gap. So at the charges that hold that many holes the energy may be too high, and a stable charge or a level may be missing or wrong.", "The remaining notes are on the crystal's structure and ground state.", "The gap in r²SCAN is typically 20 to 30% too narrow, by our tests."], "caution": "Some of these results are doubtful; see the notes after them.", "values": {"host_band_gap_eV": 1.87, "stable_charges": [1, 0, -1, -2, -3], "further_charges_may_be_stable": true, "transition_levels": [{"charges": "+1/0", "above_valence_band_eV": null, "below_conduction_band_eV": null}, {"charges": "0/-1", "above_valence_band_eV": 1.25, "below_conduction_band_eV": 0.62}, {"charges": "-1/-2", "above_valence_band_eV": 1.47, "below_conduction_band_eV": 0.4}, {"charges": "-2/-3", "above_valence_band_eV": 1.81, "below_conduction_band_eV": 0.06}], "formation_energy_with_fermi_level_at_valence_band_top_eV": {"+1": null, "0": 2.72, "-1": 3.98, "-2": 5.45, "-3": 7.25, "-4": 9.87}, "formation_energy_with_fermi_level_in_mid_gap_eV": 2.72, "growth_for_these_energies": {"favours_the_defect": "most", "chemical_potentials_from_elements_at_0_K_eV": {"Si": -0.15}, "in_equilibrium_with": ["solid FeP₄ from the Materials Project"]}, "opposite_growth": {"chemical_potentials_from_elements_at_0_K_eV": {"Si": 0.0}, "in_equilibrium_with": ["elemental Si"], "adds_to_formation_energy_eV": 0.15}, "unpaired_electrons": {"+1": 1, "0": 0, "-1": null, "-2": 2, "-3": 1}}, "structure": {"cell": {"a": 4.873, "b": 5.545, "c": 6.06, "alpha": 85.34, "beta": 68.37, "gamma": 70.39}, "sites": [["Fe", "1a", 0, 0, 0], ["Si", "1a", 0.2385, 0.3382, 0.431], ["Si", "1a", 0.3458, 0.5999, 0.8853], ["Si", "1a", 0.681, 0.7771, 0.2165], ["Si", "1a", 0.8473, 0.9715, 0.6973], ["P", "1a", 0.1568, 0.0112, 0.3092], ["P", "1a", 0.3296, 0.2194, 0.7686], ["P", "1a", 0.6341, 0.3998, 0.1177], ["P", "1a", 0.7637, 0.6423, 0.5646]], "relaxed_in": "r²SCAN", "starting_structure": "a calculated one from the Materials Project"}, "ground_state": {"method": "r²SCAN", "program": "our DFT code", "energy_above_hull_meV_per_atom": 0, "magnetic_order": "none"}, "notes_on_the_results": {"notes": ["Charges from +2 to −4 were calculated, in a supercell of 63 atoms whose images lie 9.5 Å apart. There, at one mean-value k-point, away from Γ, VASP relaxed 24 defect structures with PBEsol, and then, with r²SCAN, the best at each charge that the defect held. A relaxation stops, often at its first step in the second functional, once it is predicted to gain under 4 meV more in the first or 8 meV in the second, and that gain is counted. One that runs out of steps may have up to 50 meV left. The size correction (after Kumagai and Oba) uses a static permittivity of 16.7 to 20.0 by axis. Of three sites it is on the one that is lowest at a charge of 0, by 0.08 and 0.13 eV in PBEsol. Its other charges were started only there, and on another site its levels may differ. Of the four sites that Si has, only three were calculated.", "Aligned by the mean electrostatic potential, HSE06's valence-band top lies 0.57 eV below r²SCAN's, and its conduction-band bottom 0.01 eV above r²SCAN's, whose gap is 1.29 eV with the supercell's settings. Unless it is said below, a deep level stays put while those edges move, so its depth changes by that edge's shift.", "It isn't clear whether one of its orbitals shifts with a band edge from r²SCAN to HSE06, which leaves its donor level (between 1.15 and 1.72 eV below the conduction-band bottom) unsettled.", "At a charge of 0, its nearest Fe (at first 2.25 Å away) moves about 0.15 Å outwards, and its 3 nearest P (at first 2.26 to 2.32 Å away) move by up to 0.5 Å inwards, and two P have formed a bond of 2.51 Å. At a charge of −1, with one unpaired electron and 78% of the atoms' spin on one Fe, its nearest Fe (at first 2.25 Å away) moves about 0.15 Å outwards, and its 3 nearest P (at first 2.26 to 2.32 Å away) move by up to 0.5 Å inwards, and two P have formed a bond of 2.52 Å. At a charge of +1, with one unpaired electron and 66% of the atoms' spin on one Fe, its nearest Fe (at first 2.25 Å away) moves about 0.1 Å outwards, and its 3 nearest P (at first 2.26 to 2.32 Å away) move by up to 0.1 Å outwards and 0.4 Å inwards. At a charge of −2, with two unpaired electrons and 51% of the atoms' spin on one Fe, its nearest Fe (at first 2.25 Å away) moves about 0.15 Å outwards, and its 3 nearest P (at first 2.26 to 2.32 Å away) move by up to 0.4 Å inwards. At a charge of −3, with one unpaired electron and 83% of the atoms' spin on one Fe, its nearest Fe (at first 2.25 Å away) moves about 0.15 Å outwards, and its 3 nearest P (at first 2.26 to 2.32 Å away) move by up to 0.3 Å inwards.", "At a charge of +1 the defect can capture an electron from the conduction-band bottom, which frees 1.15 eV. Its luminescence isn't settled, since its level (+1/0) turns on whether one of its orbitals moves with a band edge, which is in doubt, so these numbers are only for information. The atoms then move, by 1.4 amu^½ Å in mass-weighted distance, and give 0.17 eV to phonons, so the emission peaks at 0.98 eV. Of that relaxation, 0.02 eV is the correction for the cell's size, mostly for the ions' polarisation beyond it. The motion and its forces are only those within the cell. By the forces that set off that motion, the phonons' mean energy is 36 meV, and so the Huang–Rhys factor is 4.7. That makes the band 0.18 eV wide at half its height in the cold, and 0.23 eV at 300 K. The two states' parabolas cross 1.4 eV up, which is the classical barrier to capture without light. Any error in HSE06's gap passes into these energies.", "The spin isn't settled, since with three unpaired electrons the charge of −1 lies only about 0.01 eV higher than with one. This method has missed carriers that trap themselves on low-spin Co in its oxides, so it may miss one on Fe here, and a level near a band edge may in truth be deeper. That near the conduction-band bottom, and at so high a charge, (−2/−3) may not lie in the gap at all, given the error of the correction for the cell's size.", "These numbers aren't settled, and are only for information. With the Fermi level at the valence-band top, the formation energy came out at 2.86 eV at a charge of +2 and 2.00 eV at +1. Counted from the valence-band top, the runs put the level (+1/0) at 0.72 eV.", "The size correction reaches 2.3 eV, so the energy at a charge of −4 is less sure. The charge −1 is stable by only 0.11 eV, which is within this method's error, so it may not be stable at all. Each charge's spin was chosen at a k-point that splits degenerate levels, and in PBEsol unless another came close there, so a higher one may be the true one. HSE06 may make the gap of a non-magnetic compound of Fe far too wide, as it does pyrite's by over 1 eV, so levels may lie nearer one edge or both than is given. The edges' error also passes into the formation energies of charged states, and of those with a shallow or localised carrier."], "on_the_method": {"known_error": "This sort of defect wasn't checked systematically, but donors' levels deeper than 0.1 eV were 0.4 eV from measured ones on average, and anion vacancies' 0.6 eV; formation energies were 0.5 eV off for Schottky and Frenkel pairs, nearly all in halides, and a like calculation of neutral oxygen vacancies was 0.8 eV off."}}, "run_times": {"this_property": ["Our DFT code, r²SCAN single point (9 atoms, 75 k-points): 10 s on 4 vCPUs (Intel Xeon 6975P-C).", "Our DFT code, HSE06 single point with band energies (9 atoms, 120 k-points, bands at 8 k-points): 3.6 min on 16 vCPUs (AMD EPYC).", "Our DFT code, r²SCAN single point with band energies (9 atoms, 150 k-points, bands at 4 k-points): 14 s on 4 vCPUs (Intel Xeon 6975P-C).", "Our DFT code, r²SCAN DFPT Γ-point phonons, permittivity and Born charges with their ground state (9 atoms, 120 k-points, further k-points of its own for the field's response): 60 s on 16 vCPUs (AMD EPYC).", "pydefect, finite-size charge corrections, 27 runs: 1 to 4 s each on 4 vCPUs, summing to 41 s.", "Its runs, timed or not, include those on the perfect crystal, and any on an element, but not those behind its hull of competing phases."]}}